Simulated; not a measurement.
{"material": "amorphous Al₀.₈Er₀.₂O₁.₅ on monolayer WSe₂", "family": "amorphous insulators on monolayer channels", "design": {"channel": "WSe2", "host": "Al", "guest": "Er", "share": 0.2, "nitrogen": 0}, "what": "one cell of amorphous Al₀.₈Er₀.₂O₁.₅", "formula": "Al37Er9O69", "method": "Quenched from the melt with the learned potential PET-MAD, which also gave the vibrations, and relaxed with its cell in r²SCAN (our DFT code). The gap with vibrations is from one snapshot, so its difference from the gap at rest is noisy. A gap is at Γ. It passes over one filled level for every 20 anions, and up to as many empty ones that are spread over fewer than ten atoms. Our DFT code is version 0.2.0, and VASP is version 6.6.1, in our patched build r10. PET-MAD gives forces in two ways, as the gradient of its energy and by a quicker direct prediction, which needn't agree with it. This cell was quenched with the gradient, and the glasses in the method's own check against measurements with the direct forces. The optical permittivity is from r²SCAN in VASP.", "check_against_measurements": {"summary": "This method failed its check, against 20 barriers for holes by photoemission on MoS₂ and WS₂ of one or more layers. A change of insulator was 1.31 eV off (root mean square), where 0.5 was allowed and predicting no change gives 1.28. The values were 1.0 eV off, and the worst, one each of TiO₂ and ZnO, 2.5 eV. Three changes of channel on silica were 0.95 eV off, against 0.57. Six conduction edges by internal photoemission were from 0.4 eV too low to 1.4 eV too high. These figures are from before hydrogen was tethered to the anions in the melt. The channel's gap, which the barrier for electrons subtracts, is unchecked, as are the density, the permittivity and the bonds.", "properties": {}}, "known_limit": "Where our DFT code holds a lanthanide's 4f shell in the core, it uses pslibrary's PAW files with an added f projector. That projector was set by agreement with VASP, so a repeat in VASP isn't wholly independent.", "caveats": ["The learned potential treated Er as Y. DFT has Er with its 4f shell in the core, so the edges leave out any 4f levels.", "By our own rule, a cell is partly crystallised if its cations' strongest Bragg peak is over half a perfect crystal's. Glassy ones have 0.15 to 0.4 of it, and some lie between.", "The hybrid's gaps of these glasses can miss those of real films by about 2 eV either way. Silica's is 9.9 eV against a measured 8.9 (Afanas'ev and Stesmans, 2000)."], "quench_ps": 14.1, "partly_crystallised": false, "density_g_cm3": 4.287, "optical_permittivity_zz": 2.877, "gap_ev": {"r2scan": 4.499, "hse06": 5.565, "dielectric_dependent_pbe0": 7.268, "dielectric_dependent_pbe0_with_vibrations": 7.022}, "cations": {"Al": {"anions_around": 4.432, "median_bond_angstrom": 1.797}, "Er": {"anions_around": 6.667, "median_bond_angstrom": 2.262}}, "largest_force_left_ev_angstrom": 0.029, "structure_from_learned_potential": {"lattice_angstrom": [[11.262, 0.0, 0.0], [0.0, 11.262, 0.0], [0.0, 0.0, 11.262]], "sites_fractional": [["Al", 0.7865, 0.0749, 0.7865], ["O", 0.0166, 0.2417, 0.8728], ["O", 0.7109, 0.8917, 0.536], ["O", 0.3723, 0.2361, 0.5904], ["O", 0.5074, 0.0345, 0.4927], ["O", 0.421, 0.6761, 0.4111], ["Al", 0.661, 0.4614, 0.221], ["Al", 0.7239, 0.7191, 0.1124], ["O", 0.9941, 0.7037, 0.9238], ["Al", 0.8874, 0.3311, 0.9077], ["O", 0.4406, 0.9467, 0.9942], ["O", 0.4432, 0.5021, 0.6367], ["Al", 0.3185, 0.261, 0.4473], ["Er", 0.0607, 0.0432, 0.8276], ["Er", 0.898, 0.0562, 0.3476], ["O", 0.8261, 0.7069, 0.4423], ["O", 0.8062, 0.2525, 0.758], ["Er", 0.3355, 0.5077, 0.8124], ["O", 0.6023, 0.2842, 0.4935], ["O", 0.7189, 0.0984, 0.14], ["Al", 0.1257, 0.8932, 0.3646], ["Al", 0.0196, 0.7601, 0.0808], ["O", 0.7984, 0.4756, 0.4506], ["O", 0.3517, 0.1618, 0.3293], ["Al", 0.2935, 0.1829, 0.7165], ["Al", 0.4013, 0.7947, 0.782], ["O", 0.5553, 0.3094, 0.7319], ["O", 0.4122, 0.2035, 0.0423], ["O", 0.6187, 0.7988, 0.3102], ["O", 0.7572, 0.5728, 0.1838], ["O", 0.484, 0.9885, 0.2412], ["O", 0.9654, 0.4697, 0.8984], ["O", 0.9628, 0.0398, 0.1458], ["O", 0.2815, 0.5606, 0.2779], ["Al", 0.6422, 0.9678, 0.2306], ["Al", 0.4639, 0.6401, 0.5596], ["O", 0.2127, 0.1369, 0.921], ["O", 0.4009, 0.391, 0.439], ["O", 0.7247, 0.4922, 0.6815], ["Al", 0.0241, 0.3529, 0.4345], ["Al", 0.8563, 0.0951, 0.0526], ["O", 0.1897, 0.6313, 0.8531], ["Al", 0.7697, 0.5862, 0.5639], ["O", 0.0967, 0.8885, 0.9928], ["O", 0.3705, 0.7395, 0.6382], ["O", 0.998, 0.9262, 0.458], ["Al", 0.7433, 0.332, 0.4372], ["Al", 0.4633, 0.3529, 0.0601], ["O", 0.115, 0.0401, 0.2972], ["O", 0.3715, 0.3646, 0.1895], ["Al", 0.3572, 0.079, 0.9513], ["Al", 0.2819, 0.7051, 0.3401], ["Al", 0.6421, 0.1181, 0.4906], ["Al", 0.3876, 0.9157, 0.1394], ["O", 0.801, 0.1925, 0.497], ["Al", 0.5043, 0.6975, 0.2661], ["O", 0.8479, 0.2558, 0.0464], ["O", 0.6096, 0.3571, 0.1089], ["Al", 0.8946, 0.2168, 0.6267], ["Al", 0.685, 0.7716, 0.4454], ["Al", 0.555, 0.1568, 0.7684], ["O", 0.6494, 0.1012, 0.8782], ["Al", 0.1113, 0.9773, 0.1365], ["O", 0.2726, 0.028, 0.1254], ["O", 0.9141, 0.0701, 0.6807], ["O", 0.6202, 0.6619, 0.5394], ["O", 0.4648, 0.4745, 0.9641], ["O", 0.7342, 0.3308, 0.28], ["O", 0.5203, 0.8895, 0.7548], ["O", 0.1831, 0.426, 0.9814], ["O", 0.257, 0.3234, 0.7815], ["O", 0.0336, 0.4696, 0.3321], ["O", 0.1713, 0.2866, 0.4148], ["O", 0.7503, 0.9148, 0.7617], ["O", 0.5528, 0.6758, 0.1168], ["O", 0.9701, 0.2339, 0.3386], ["Al", 0.5421, 0.617, 0.9739], ["O", 0.9847, 0.3289, 0.5786], ["Er", 0.8962, 0.853, 0.6153], ["Al", 0.3201, 0.1903, 0.1737], ["Er", 0.162, 0.4484, 0.1812], ["O", 0.1635, 0.7504, 0.4278], ["O", 0.7028, 0.0422, 0.3566], ["Er", 0.6297, 0.9084, 0.926], ["Er", 0.9107, 0.6147, 0.2975], ["O", 0.1937, 0.0719, 0.6749], ["O", 0.7472, 0.418, 0.9021], ["O", 0.0582, 0.8553, 0.7296], ["O", 0.8788, 0.7521, 0.148], ["O", 0.279, 0.9404, 0.4244], ["O", 0.1725, 0.2453, 0.1692], ["O", 0.8599, 0.6719, 0.6654], ["O", 0.265, 0.8601, 0.8127], ["Al", 0.6957, 0.3709, 0.7657], ["Al", 0.161, 0.2893, 0.9032], ["O", 0.0992, 0.8358, 0.2123], ["O", 0.5407, 0.5308, 0.2878], ["Er", 0.2218, 0.8846, 0.6104], ["O", 0.4104, 0.1181, 0.8043], ["Al", 0.4063, 0.0183, 0.3806], ["O", 0.0757, 0.6062, 0.1062], ["Al", 0.0824, 0.5588, 0.9488], ["Al", 0.7227, 0.2543, 0.1415], ["Al", 0.6294, 0.9333, 0.6575], ["Al", 0.1142, 0.1915, 0.3005], ["O", 0.6899, 0.6863, 0.9502], ["O", 0.648, 0.0922, 0.6548], ["O", 0.4499, 0.677, 0.8669], ["O", 0.6824, 0.8763, 0.1076], ["Al", 0.402, 0.467, 0.3082], ["Er", 0.8299, 0.5978, 0.8392], ["O", 0.3647, 0.7818, 0.2207], ["Al", 0.1268, 0.7831, 0.8571], ["Al", 0.4854, 0.3558, 0.583], ["O", 0.875, 0.0389, 0.9131]]}, "structure_after_r2scan": {"lattice_angstrom": [[11.311, 0.069, 0.227], [0.069, 10.955, -0.164], [0.227, -0.164, 11.283]], "sites_fractional": [["Al", 0.792, 0.0718, 0.7924], ["O", 0.0157, 0.2381, 0.8703], ["O", 0.7204, 0.8884, 0.5332], ["O", 0.3677, 0.2374, 0.5872], ["O", 0.5032, 0.0319, 0.4869], ["O", 0.4231, 0.6877, 0.4175], ["Al", 0.659, 0.4666, 0.2163], ["Al", 0.722, 0.7174, 0.1078], ["O", 0.9937, 0.7054, 0.9206], ["Al", 0.884, 0.3317, 0.9041], ["O", 0.4396, 0.9388, 0.9892], ["O", 0.446, 0.5023, 0.639], ["Al", 0.3035, 0.2718, 0.4521], ["Er", 0.0646, 0.0406, 0.8256], ["Er", 0.8963, 0.0589, 0.3465], ["O", 0.8271, 0.6898, 0.433], ["O", 0.8047, 0.2479, 0.7608], ["Er", 0.3415, 0.5046, 0.814], ["O", 0.6062, 0.2806, 0.4914], ["O", 0.7187, 0.0951, 0.1368], ["Al", 0.1209, 0.9, 0.3694], ["Al", 0.0154, 0.7689, 0.0753], ["O", 0.8307, 0.4493, 0.4624], ["O", 0.3429, 0.1677, 0.3317], ["Al", 0.2965, 0.18, 0.7153], ["Al", 0.402, 0.7974, 0.7905], ["O", 0.5548, 0.3085, 0.7315], ["O", 0.4083, 0.1984, 0.0412], ["O", 0.6247, 0.7964, 0.308], ["O", 0.7635, 0.5731, 0.1815], ["O", 0.4835, 0.9942, 0.2375], ["O", 0.9641, 0.4704, 0.8935], ["O", 0.964, 0.0474, 0.1484], ["O", 0.2817, 0.5677, 0.2864], ["Al", 0.641, 0.9689, 0.2286], ["Al", 0.4685, 0.6403, 0.56], ["O", 0.2079, 0.1329, 0.925], ["O", 0.3994, 0.3944, 0.4412], ["O", 0.7276, 0.4942, 0.6809], ["Al", 0.9947, 0.3781, 0.4416], ["Al", 0.86, 0.0934, 0.053], ["O", 0.1934, 0.6277, 0.855], ["Al", 0.7811, 0.5803, 0.5592], ["O", 0.0969, 0.8907, 0.9959], ["O", 0.373, 0.7413, 0.6449], ["O", 0.9846, 0.9289, 0.4533], ["Al", 0.7496, 0.3181, 0.4315], ["Al", 0.4631, 0.3491, 0.0576], ["O", 0.1094, 0.0506, 0.3037], ["O", 0.3702, 0.3677, 0.1891], ["Al", 0.3514, 0.0722, 0.9494], ["Al", 0.286, 0.7171, 0.3505], ["Al", 0.6397, 0.1076, 0.492], ["Al", 0.3905, 0.9156, 0.1383], ["O", 0.8026, 0.1803, 0.5016], ["Al", 0.5066, 0.6983, 0.2676], ["O", 0.8435, 0.2571, 0.0417], ["O", 0.6067, 0.3574, 0.1074], ["Al", 0.8978, 0.2109, 0.6266], ["Al", 0.6905, 0.7659, 0.4404], ["Al", 0.5551, 0.1532, 0.7707], ["O", 0.649, 0.0995, 0.8782], ["Al", 0.1118, 0.9823, 0.1422], ["O", 0.2715, 0.0266, 0.1275], ["O", 0.9199, 0.0632, 0.6835], ["O", 0.625, 0.6556, 0.5351], ["O", 0.4658, 0.4669, 0.9577], ["O", 0.728, 0.3339, 0.2779], ["O", 0.5287, 0.8804, 0.7582], ["O", 0.1761, 0.4258, 0.9877], ["O", 0.2575, 0.3226, 0.7864], ["O", 0.0313, 0.4816, 0.3256], ["O", 0.1601, 0.3064, 0.4186], ["O", 0.7575, 0.9081, 0.7615], ["O", 0.5579, 0.66, 0.1171], ["O", 0.9567, 0.2465, 0.3441], ["Al", 0.5454, 0.6114, 0.9694], ["O", 0.9879, 0.3257, 0.5864], ["Er", 0.9051, 0.8537, 0.6145], ["Al", 0.3153, 0.1936, 0.1769], ["Er", 0.1657, 0.4579, 0.1848], ["O", 0.1612, 0.7577, 0.4401], ["O", 0.7042, 0.0412, 0.3524], ["Er", 0.6305, 0.9049, 0.9246], ["Er", 0.9197, 0.6274, 0.2757], ["O", 0.1972, 0.0679, 0.6743], ["O", 0.7453, 0.4257, 0.8989], ["O", 0.0655, 0.8498, 0.725], ["O", 0.8722, 0.765, 0.1405], ["O", 0.2772, 0.94, 0.4199], ["O", 0.1689, 0.2529, 0.1749], ["O", 0.87, 0.6689, 0.6571], ["O", 0.2644, 0.8679, 0.8178], ["Al", 0.6935, 0.3724, 0.7647], ["Al", 0.157, 0.2879, 0.9056], ["O", 0.0929, 0.8381, 0.2172], ["O", 0.5402, 0.5323, 0.2955], ["Er", 0.23, 0.8782, 0.6094], ["O", 0.4093, 0.1138, 0.8029], ["Al", 0.4028, 0.0244, 0.3791], ["O", 0.0674, 0.6112, 0.1068], ["Al", 0.0796, 0.5571, 0.9491], ["Al", 0.7184, 0.2535, 0.1395], ["Al", 0.6403, 0.9225, 0.6618], ["Al", 0.1042, 0.2079, 0.3082], ["O", 0.6908, 0.6872, 0.9435], ["O", 0.6429, 0.0843, 0.6531], ["O", 0.4485, 0.6755, 0.8724], ["O", 0.6699, 0.8729, 0.1026], ["Al", 0.4003, 0.4691, 0.3112], ["Er", 0.8347, 0.5992, 0.8304], ["O", 0.3704, 0.7825, 0.2225], ["Al", 0.1293, 0.7815, 0.8551], ["Al", 0.4852, 0.352, 0.5789], ["O", 0.8784, 0.0306, 0.9138]]}, "run_times": ["r²SCAN and HSE06 on the channel in our DFT code, 2 runs (3 to 12 atoms): 24 to 45 s each on 16 vCPUs (AMD EPYC, Intel Xeon).", "melt and quench of the film with PET-MAD, 16 runs (152 atoms): 2,171 to 4,158 s each on 4 vCPUs (AMD EPYC).", "relaxation of the sheet on the film with PET-MAD and D3, 16 runs (188 atoms): 579 to 1,018 s each on 4 vCPUs (AMD EPYC).", "r²SCAN+rVV10 relaxation of the stack in our DFT code, 16 runs (188 atoms): 88 to 176 s each on 16 vCPUs (AMD EPYC, Intel Xeon).", "melt, quench and vibrations of the glass with PET-MAD, on its energy's gradient, 6 runs (115 atoms): 2,101 to 4,535 s each on 4 vCPUs (AMD EPYC, Intel Xeon).", "r²SCAN relaxation of the glass in our DFT code, 6 runs (115 atoms): 203 to 601 s each on 16 vCPUs (AMD EPYC, Intel Xeon).", "levels of the glass in our DFT code, once with HSE06 and twice with dielectric-dependent PBE0, 6 runs (115 atoms): 159 to 315 s each on 16 vCPUs (AMD EPYC, Intel Xeon)."]}